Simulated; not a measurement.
{"formula": "C24H32N6NiO12", "space_group": "P-1", "property": "band gap", "method": {"name": "HSE06, without phonons or spin–orbit coupling", "program": "dft", "known_error": "In our tests on 44 magnetic insulators of 3d metals, HSE06 missed the measured gap, mostly an edge of absorption, by 0.7 eV on average, and was usually too wide."}, "notes": ["Excitations within a partly filled d shell can absorb light far below this gap.", "Coordinates of k are in the reciprocal axes of the conventional cell.", "The remaining notes are on the crystal's structure and ground state.", "r²SCAN+rVV10 can choose the wrong magnetic order, or give one to a crystal that really has none."], "caution": "The crystal's structure or ground state is in some doubt; see the notes after the results.", "values": {"band_gap_eV": 4.15, "gap_type": "direct", "valence_top_at": "zone-boundary point k = (0, 0, 0.5)", "conduction_bottom_at": "zone-boundary point k = (0, 0, 0.5)", "least_direct_gap_eV": 4.15}, "structure": {"cell": {"a": 8.443, "b": 8.703, "c": 9.613, "alpha": 85.36, "beta": 67.56, "gamma": 86.84}, "sites": [["N", "2i", 0.1203, 0.103, 0.1253], ["N", "2i", 0.4796, 0.209, 0.7049], ["N", "2i", 0.483, 0.7559, 0.5467], ["H", "2i", -0.0191, 0.4693, 0.6614], ["H", "2i", 0.0371, 0.7976, 0.6714], ["H", "2i", 0.0251, 0.3186, 0.0793], ["H", "2i", 0.076, 0.0368, 0.3554], ["H", "2i", 0.109, 0.3337, 0.7195], ["H", "2i", 0.1329, 0.3552, 0.5265], ["H", "2i", 0.2157, 0.2604, 0.939], ["H", "2i", 0.2258, 0.5307, 0.83], ["H", "2i", 0.2918, 0.5742, 0.3616], ["H", "2i", 0.3323, 0.0214, 0.1824], ["H", "2i", 0.3313, 0.5788, 0.0675], ["H", "2i", 0.3753, 0.0559, -0.0119], ["H", "2i", 0.3813, 0.1352, 0.7259], ["H", "2i", 0.4214, 0.1645, 0.4768], ["H", "2i", 0.4493, 0.7252, 0.7715], ["H", "2i", 0.4778, 0.7712, 0.2121], ["Ni", "1a", 0, 0, 0], ["C", "2i", 0.0064, 0.0883, 0.287], ["C", "2i", 0.1096, 0.4162, 0.6276], ["C", "2i", 0.1543, 0.0028, 0.6807], ["C", "2i", 0.1496, 0.2618, 0.0611], ["C", "2i", 0.2462, 0.3634, 0.1209], ["C", "2i", 0.2387, 0.5379, 0.5985], ["C", "2i", 0.256, 0.843, 0.0773], ["C", "2i", 0.2801, 0.0117, 0.0953], ["C", "2i", 0.2823, 0.5832, 0.717], ["C", "2i", 0.3172, 0.6084, 0.4568], ["C", "2i", 0.405, 0.6903, 0.6875], ["C", "2i", 0.4409, 0.7208, 0.4302], ["O", "2i", 0.1315, 0.8107, 0.0454], ["O", "2i", 0.1889, 0.0344, 0.7935], ["O", "2i", 0.2447, 0.0368, 0.5466], ["O", "2i", 0.2669, 0.337, 0.2392], ["O", "2i", 0.2956, 0.4865, 0.0282], ["O", "2i", 0.3675, 0.7462, 0.0908]], "relaxed_in": "r²SCAN+rVV10", "starting_structure": "a measured one from the Crystallography Open Database"}, "ground_state": {"method": "r²SCAN+rVV10", "program": "dft", "energy_above_hull_meV_per_atom": 148, "band_gap_eV": 2.72, "magnetic_order": "ferromagnetic", "kind_of_order_is_decided_in_this_method": false}, "notes_on_the_results": {"notes": ["Both edges belong to the majority spin.", "The remaining notes are on the crystal's structure and ground state.", "Its volume ends 6% smaller than in the measured structure from which it began. The calculation leaves out thermal and zero-point expansion.", "The magnetic order is undecided, since the lowest states are too close to rank with confidence. The spins lie 8.4 Å or more apart and hardly couple, so they would be paramagnetic at all but the lowest temperatures."]}, "run_times": {"this_property": ["HSE06 single point with band energies (75 atoms, 18 k-points, bands at 6 k-points, spin-polarised): 48 s on 32 vCPUs (AMD EPYC)."]}}